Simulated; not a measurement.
{"formula": "CrN", "space_group": "P6_3/mmc", "property": "electronic permittivity and Born charges", "method": {"name": "HSE06 perturbation theory, with the ions held, on the structure from r²SCAN, in its magnetic order and averaged over that order's domains", "program": "dft", "known_error": "In our tests of HSE06 on 15 magnetic insulators, beside four in which it gave no value or didn't finish, the electronic permittivity was typically 6% from the measured one, and no crystal's mean error was much over 10%, except in two compounds of Eu, whose values were 20 and 51% too high."}, "notes": ["The indices and the reflectance, at normal incidence, hold well below the gap and above the vibrations, and the polarisability is by Clausius and Mossotti's relation. A single permittivity is a mean over directions, and the single index and the reflectance follow from the mean electronic permittivity. The principal indices are listed lowest first, and the birefringence is their spread.", "Tensors have x along a and y in the plane of a and b, and a Born tensor is that of the atom at its site's listed position, with a row for each direction of the field.", "The structure's stability wasn't tested in HSE06.", "The remaining notes are on the crystal's structure and ground state.", "r²SCAN can choose the wrong magnetic order, or give one to a crystal that really has none."], "caution": "Some of these results are doubtful; see the notes after them.", "values": {"electronic_permittivity": 11.2, "refractive_index": 3.35, "principal_refractive_indices": [3.145, 3.145, 3.725], "birefringence": 0.579, "reflectance_below_the_gap": 0.292, "electronic_polarisability_Å3_per_formula_unit": 3.26, "electronic_permittivity_tensor": [[9.89, 0, 0], [0, 9.89, 0], [0, 0, 13.9]], "born_charges_e": [{"site": "Cr", "mean": 2.99, "tensor": [[2.46, 0, 0], [0, 2.46, 0], [0, 0, 4.06]]}, {"site": "N", "mean": -2.99, "tensor": [[-2.46, 0, 0], [0, -2.46, 0], [0, 0, -4.06]]}]}, "measured": ["Measured on CrN (Fm-3m): electronic permittivity 15 (film, 300 K, far-infrared ellipsometry).", "Measured on CrN (Fm-3m): refractive index 1.6 (film, at 248 nm)."], "structure": {"cell": {"a": 2.863, "c": 4.983}, "sites": [["Cr", "2a", 0, 0, 0], ["N", "2c", "1/3", "2/3", 0.25]], "relaxed_in": "r²SCAN", "starting_structure": "a calculated one from the Open Quantum Materials Database"}, "ground_state": {"method": "r²SCAN", "program": "dft", "energy_above_hull_meV_per_atom": 22, "magnetic_order": "antiferromagnetic"}, "notes_on_the_results": {"notes": ["Where the gap without exact exchange is narrow or closed, as it is here, HSE06's electronic permittivity can be far off.", "The remaining notes are on the crystal's structure and ground state.", "The crystal lies 22 meV per atom above another structure of this formula, a measured one (COD 9016422) in space group Fm-3m.", "A non-collinear magnetic order, of which none was calculated, is likely to be lower.", "In its magnetic order, a distortion strains the crystal by up to 0.7% and shifts atoms by up to 0.06 Å, which is averaged out in the structure that is given.", "Without a U, the gap in r²SCAN of a compound with moments on an open d shell can be several times too narrow."]}, "run_times": {"this_property": ["HSE06 single point (16 atoms, 54 k-points, spin-polarised): 22 s on 16 vCPUs (AMD EPYC).", "HSE06 DFPT permittivity and Born charges with their ground state, 2 runs (16 atoms, spin-polarised): 23 min (54 k-points) and 79 min (216 k-points) on 32 vCPUs (AMD EPYC).", "PBEsol+U single point, 2 runs (16 atoms, spin-polarised): 7 s (72 k-points) and 13 s (256 k-points) on 4 vCPUs (AMD EPYC).", "PBEsol+U single point with band energies, 2 runs (16 atoms, 256 k-points, spin-polarised): 9 s (bands at 57 k-points) and 16 s (bands at 96 k-points) on 16 vCPUs (AMD EPYC).", "PBEsol+U single point with band energies, 2 runs (16 atoms, 256 k-points, spin-polarised): 15 s (bands at 10 k-points) and 16 s (bands at 20 k-points) on 4 vCPUs (AMD EPYC).", "PBEsol+U DFPT permittivity and Born charges with their ground state, 2 runs (16 atoms, spin-polarised): 1.8 min (54 k-points) and 5.4 min (150 k-points, 1,440-point k-mesh for the field's response in a reduced basis) on 16 vCPUs (AMD EPYC).", "Together these used 56 vCPU-hours."]}}